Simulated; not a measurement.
{"formula": "BiMnCr2O8", "space_group": "Cmmm", "property": "electric field gradients and quadrupole couplings", "method": {"name": "r²SCAN+U (U = 1.7 eV on Mn and 1 eV on Cr)", "program": "dft", "known_error": "In our tests on 74 crystals, none a known magnet or with a U, 83 quadrupole couplings lay typically 10% from the measured ones, but small ones can be far off, and in four salts with nearly degenerate d orbitals Fe's Mössbauer splittings were mostly 1.6 to 3 times too large."}, "notes": ["The gradients are for atoms at rest. Vzz is the tensor's principal value of largest size. A coupling is the size of eQVzz/h, for the isotope's tabulated quadrupole moment Q (Stone, IAEA, INDC(NDS)-0833, 2021, and for Bi arXiv:2503.19488). A site's number counts its element's sites in the structure's order. The gradients are calculated with harder PAW data than usual, which can change the gradients at elements other than Bi by about a tenth.", "Spin–orbit coupling is left out, which can move the gradients at and beside Bi. In our tests it moved some heavy elements' by next to nothing, and Bi's in Bi₂Se₃ by over half.", "The gradients are those of the magnetic state, whose order, uneven filling of the orbitals or slight distortion can give a site a gradient or an asymmetry that the structure's symmetry forbids. Where it makes a site's atoms differ, the largest is given. An NQR line leaves out the hyperfine field of that order, which would split it.", "The remaining notes are on the crystal's structure and ground state.", "r²SCAN+U can choose the wrong magnetic order, or give one to a crystal that really has none."], "caution": "Some of these results are doubtful; see the notes after them.", "values": {"sites": {"Bi": {"Vzz_1e21_V_per_m2": 27.9, "asymmetry": 0.51, "Vzz_axis": "along b", "isotope": "209Bi", "quadrupole_coupling_size_MHz": 284, "highest_NQR_line_MHz": 46.3}, "Mn": {"Vzz_1e21_V_per_m2": 1.11, "asymmetry": 0.36, "isotope": "55Mn", "quadrupole_coupling_size_MHz": 8.84, "highest_NQR_line_MHz": 2.59}, "Cr": {"Vzz_1e21_V_per_m2": -2.82, "asymmetry": 0.01, "isotope": "53Cr", "quadrupole_coupling_size_MHz": 10.2, "highest_NQR_line_MHz": 5.12}, "O1": {"Vzz_1e21_V_per_m2": 9.06, "asymmetry": 0.93, "isotope": "17O", "quadrupole_coupling_size_MHz": 5.61, "highest_NQR_line_MHz": 1.5}, "O2": {"Vzz_1e21_V_per_m2": 5.47, "asymmetry": 0.52, "isotope": "17O", "quadrupole_coupling_size_MHz": 3.38, "highest_NQR_line_MHz": 0.968}, "O3": {"Vzz_1e21_V_per_m2": -10.7, "asymmetry": 0.26, "isotope": "17O", "quadrupole_coupling_size_MHz": 6.63, "highest_NQR_line_MHz": 1.96}}}, "structure": {"cell": {"a": 6.413, "b": 6.442, "c": 6.115}, "sites": [["Bi", "2a", 0, 0, 0], ["Mn", "2d", 0, 0, 0.5], ["Cr", "4l", 0, 0.5, 0.2642], ["O", "4g", 0.32, 0, 0], ["O", "4h", 0.3021, 0, 0.5], ["O", "8n", 0, 0.1985, 0.2732]], "relaxed_in": "r²SCAN+U (U = 1.7 eV on Mn and 1 eV on Cr)", "starting_structure": "a calculated one from the Alexandria database"}, "ground_state": {"method": "r²SCAN+U", "program": "dft", "energy_above_hull_meV_per_atom": 100, "magnetic_order": "ferrimagnetic"}, "notes_on_the_results": {"notes": ["By Löwdin's projections, Bi's p orbital along the axis of Vzz holds 0.53 electrons, and the two across it 0.56 each on average. These counts move charge from anions to cations, so they compare only between sites with like neighbours, and to about 0.03 electron. In our tests an imbalance of under 0.2 electron followed the gradient poorly.", "At Mn, Cr, O1, O2 and O3, a coarser mesh of k-points may change the gradient by up to a quarter, or by 0.04 × 10²¹ V/m² where it is small.", "Where the asymmetry is near 1, Vzz's sign and axis say little.", "The remaining notes are on the crystal's structure and ground state.", "The electrons with a U may settle in several states, and this is the lowest that a search found in this cell.", "The crystal comes out as a metal with its U, which suits insulators: a U favours moments, and an order of charges or orbitals that would open a gap can be missed."]}, "run_times": {"this_property": ["r²SCAN+U single point with electric field gradients, 2 runs (12 atoms, spin-polarised, 800 eV cutoff): 64 s (1,372 k-points) and 87 s (720 k-points) on 16 vCPUs.", "r²SCAN+U single point (12 atoms, 768 k-points, spin-polarised): 57 s on 16 vCPUs (Intel Xeon).", "Together these used 55 vCPU-minutes."]}}